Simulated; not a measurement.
{"material": "amorphous SiO₂/largely crystalline HfO₂ with an oxide layer of 50% La and 50% Lu, at 3.6×10¹⁴ cations/cm²", "family": "thinner and thicker dipole layers between amorphous silica and largely crystalline hafnia", "design": {"dopant": "Lu", "codopant": "La", "share": 50, "cations": 4}, "added_cations_1e14_per_cm2": {"La": 1.81, "Lu": 1.81}, "method": "Learned potentials made this structure. NEP89 quenched the two films, and PET-MAD relaxed them, and then, with every mass set to 25 u, melted the middle of the stack at 5000 K, held it at 3200 K for 4.5 ps, cooled it to 1400 K in 9 ps and then to 100 K, and relaxed it. r²SCAN at 500 eV (PAW, Γ point, dipole correction) then relaxed it for up to 12 steps, towards 0.12 eV/Å. Atoms tagged 0 stayed where the potentials put them, and those tagged 2 moved as one body. The undoped stacks' and crystalline oxides' values were calculated beforehand in the DFT code, with the same PAW files. A threshold shift is the vacuum step of a blank, which is the same stack with a layer of HfO₂, less this stack's. The blank's layer has as many cations as this one. What HSE06 adds to the blank is taken from a blank with eight. No cell was tested for whether bonds still join the silica to the hafnia.", "check_against_measurements": "At this dose the method failed its check. With La, Al and Y, mean shifts from the blank were 0.165 V off, where predicting no shift gives 0.166, though the three came out in the measured order. From the stack with no layer, which wasn't the check's zero, they were 0.05 V off. The measured values were interpolated or scaled from other doses, and the other elements and quantities are unchecked at this one. Measured with La alone, in other stacks: −55 mV for each 10¹⁴/cm² (Suarez-Segovia et al., IEEE Electron Device Letters), and −0.35 V from a cap of unknown dose (Sato et al., VLSI Symposium 2008). No measured shift was compared for Lu.", "limits": "There is no silicon channel, gate metal or fixed charge, and the layer was put at the interface by hand. The potentials have no explicit long-range electrostatics. PET-MAD's energies favour large dipoles more than r²SCAN's do, so it probably exaggerates differences between layers. The slab's free faces can set its gap. The melt's height is fixed by an assumed volume for each oxide, which the added thickness mostly repeats.", "note": "This is one small glass. Its step scatters from glass to glass by 0.6 to 1.2 V, depending on the layer, so only the mean of many is a prediction. A state's shares are as the DFT code divides it among the atoms, and another division would give other shares.", "zero_of_the_shifts": "The blank only adds HfO₂ to HfO₂, which should shift nothing, yet its vacuum step lies 0.21 ± 0.05 V from that of the stack with no layer, for an unknown cause. So the zero of these shifts is unsure by about that much, and those from the blank were mostly more negative than the measured ones.", "threshold_shift_of_all_cells_V": {"mean": -0.319, "standard_error": 0.07, "cells": 128, "mean_from_the_stack_with_no_layer": -0.106}, "r2SCAN": {"vacuum_step_hafnia_less_silica_eV": -1.623, "slab_gap_eV": 4.366, "highest_filled_state_shares": {"O": 0.86, "Si": 0.03, "Hf": 0.01, "Lu": 0.1, "La": 0.0}, "lowest_empty_state_shares": {"O": 0.39, "Si": 0.0, "Hf": 0.61, "Lu": 0.0, "La": 0.0}, "threshold_shift_V": 0.374, "largest_force_left_eV_per_angstrom": 0.273, "dopants": {"La": {"effective_coordination_number": 4.55, "oxygen_bond_angstrom": 2.368, "share_of_its_oxygens_on_Si": 0.3, "share_of_its_oxygens_on_Hf": 0.8}, "Lu": {"effective_coordination_number": 4.9, "oxygen_bond_angstrom": 2.183, "share_of_its_oxygens_on_Si": 0.44, "share_of_its_oxygens_on_Hf": 0.67}}, "Si_O_Si_bridges": 43, "oxygens_on_one_Si": 10, "O_O_bonds": 0}, "structure_from_the_learned_potentials": {"cell_angstrom": [10.5, 10.5, 28.0], "elements": "O O O O O O O O O O Si O O Si O Si O Si Si Si O O Si O Si Si O O O O O O O O O Si Si Si Si O O O O Si Si Si Si O O O O O O Si O Si Si Si O Si Si O O O Si O O O O O O O Hf O O Hf O O O Hf Hf O Hf O Hf Hf Hf Hf O Hf O O Hf O O O Hf Hf Hf O O O O O O O O O O O O Hf Hf O Hf Hf O O O Hf O O Hf O O O O O Hf O O O O O O Hf O O Hf O O O O Hf Lu Lu O La O O O O O La", "tags": "0000001010011001100101110011100000010111111100110101001010111010101111111112112222111122112121221122222111122212112212111111212121221221221122221111111111", "positions_angstrom": [[5.554, 1.892, 6.189], [6.562, 4.452, 5.681], [10.26, 9.547, 7.626], [0.335, 1.472, 8.745], [4.855, 10.169, 7.554], [3.696, 0.195, 5.213], [10.41, 4.08, 9.94], [0.95, 10.071, 5.3], [1.498, 8.206, 11.904], [6.982, 8.707, 7.654], [5.445, 3.518, 6.483], [4.764, 7.214, 13.468], [4.767, 1.475, 11.335], [2.313, 3.588, 6.117], [0.058, 5.784, 7.892], [5.07, 6.866, 9.963], [1.662, 5.595, 12.052], [0.138, 5.9, 6.278], [1.889, 1.726, 8.349], [5.808, 8.038, 12.609], [4.656, 7.613, 8.459], [3.761, 6.551, 10.821], [4.999, 3.61, 14.131], [7.892, 3.661, 9.567], [2.177, 0.62, 5.673], [10.296, 10.442, 8.955], [8.618, 4.662, 11.833], [0.373, 0.075, 11.991], [9.336, 2.226, 11.424], [8.821, 9.131, 5.596], [3.919, 3.954, 6.025], [5.776, 3.847, 8.073], [0.394, 7.495, 5.928], [2.238, 0.575, 7.281], [6.264, 9.827, 5.413], [4.702, 10.346, 11.178], [7.304, 8.705, 6.041], [3.398, 2.314, 10.921], [0.444, 5.491, 9.385], [4.616, 9.98, 18.179], [9.076, 0.013, 10.024], [6.031, 5.598, 9.853], [5.948, 7.699, 11.033], [2.803, 5.278, 10.844], [7.601, 5.665, 6.123], [6.919, 4.729, 8.877], [9.361, 0.591, 11.575], [3.129, 9.973, 11.278], [7.612, 5.646, 7.746], [2.041, 5.388, 9.435], [9.173, 5.46, 5.677], [8.29, 0.243, 12.693], [2.057, 3.175, 7.664], [10.387, 9.056, 6.084], [1.055, 9.681, 9.704], [5.102, 0.3, 6.069], [8.654, 7.45, 13.931], [5.566, 8.991, 8.419], [10.306, 4.094, 13.933], [1.53, 9.685, 11.242], [9.058, 3.635, 10.69], [7.103, 7.134, 5.586], [7.328, 7.913, 13.171], [1.957, 2.213, 5.251], [0.583, 6.9, 11.863], [1.336, 4.87, 5.767], [5.473, 9.797, 9.858], [9.924, 7.134, 12.962], [3.666, 3.923, 10.834], [10.428, 6.666, 10.396], [3.005, 1.687, 9.485], [5.438, 9.688, 12.524], [4.973, 2.989, 16.887], [8.399, 6.912, 19.068], [6.324, 3.76, 13.251], [1.335, 7.203, 21.255], [8.495, 5.949, 14.639], [6.624, 1.801, 17.114], [8.334, 5.838, 22.731], [10.085, 4.538, 22.36], [4.837, 1.954, 21.258], [4.837, 5.835, 22.727], [8.229, 4.199, 13.704], [1.306, 1.84, 19.097], [0.194, 5.353, 15.423], [8.43, 8.054, 17.067], [6.583, 9.787, 22.357], [6.587, 4.542, 22.358], [8.158, 2.959, 15.325], [6.469, 0.511, 18.702], [6.583, 8.314, 20.965], [5.117, 7.222, 19.054], [1.334, 1.952, 21.259], [3.618, 4.158, 13.508], [1.333, 8.643, 22.78], [8.332, 0.585, 22.734], [5.287, 8.33, 17.146], [10.319, 0.352, 18.675], [10.082, 9.789, 22.358], [3.086, 3.064, 20.973], [10.085, 3.064, 20.971], [8.332, 8.644, 22.777], [4.838, 3.394, 22.784], [4.905, 1.806, 19.168], [1.457, 6.767, 15.02], [7.174, 9.325, 18.023], [3.202, 2.127, 17.216], [4.831, 0.585, 22.73], [10.085, 8.314, 20.968], [3.084, 8.316, 20.968], [3.704, 7.42, 16.43], [8.334, 7.202, 21.252], [1.307, 2.557, 16.662], [1.079, 6.72, 19.052], [4.834, 7.203, 21.253], [3.086, 4.538, 22.36], [10.334, 4.057, 17.201], [1.335, 5.834, 22.728], [5.971, 9.368, 15.607], [6.461, 5.777, 18.671], [8.907, 8.478, 15.152], [9.927, 6.587, 16.931], [9.917, 5.578, 18.708], [5.04, 4.541, 15.523], [8.335, 3.395, 22.784], [9.878, 9.117, 17.911], [10.082, 5.786, 20.772], [8.377, 1.443, 19.035], [8.335, 1.952, 21.259], [1.9, 4.256, 15.684], [1.334, 3.392, 22.787], [3.077, 0.536, 20.773], [8.125, 4.374, 18.448], [3.085, 5.787, 20.773], [10.08, 0.536, 20.774], [3.145, 0.759, 18.729], [4.834, 8.643, 22.781], [6.582, 0.537, 20.773], [8.514, 2.79, 17.26], [1.4, 1.681, 15.017], [1.332, 0.584, 22.732], [6.586, 5.787, 20.77], [6.587, 3.065, 20.97], [3.083, 9.79, 22.358], [3.529, 6.123, 14.723], [1.696, 3.112, 13.572], [1.704, 10.065, 18.089], [6.738, 0.474, 14.341], [10.036, 1.456, 17.041], [6.743, 6.854, 16.948], [4.976, 2.138, 14.846], [5.232, 4.365, 18.2], [2.186, 2.087, 11.903], [1.552, 7.946, 17.206]]}, "structure_after_r2SCAN": {"cell_angstrom": [10.5, 10.5, 28.0], "elements": "O O O O O O O O O O Si O O Si O Si O Si Si Si O O Si O Si Si O O O O O O O O O Si Si Si Si O O O O Si Si Si Si O O O O O O Si O Si Si Si O Si Si O O O Si O O O O O O O Hf O O Hf O O O Hf Hf O Hf O Hf Hf Hf Hf O Hf O O Hf O O O Hf Hf Hf O O O O O O O O O O O O Hf Hf O Hf Hf O O O Hf O O Hf O O O O O Hf O O O O O O Hf O O Hf O O O O Hf Lu Lu O La O O O O O La", "tags": "0000001010011001100101110011100000010111111100110101001010111010101111111112112222111122112121221122222111122212112212111111212121221221221122221111111111", "positions_angstrom": [[5.554, 1.892, 6.189], [6.562, 4.452, 5.681], [10.26, 9.547, 7.626], [0.335, 1.472, 8.745], [4.855, 10.169, 7.554], [3.696, 0.195, 5.213], [10.396, 4.059, 9.913], [0.95, 10.071, 5.3], [1.569, 8.169, 11.836], [6.982, 8.707, 7.654], [5.445, 3.518, 6.483], [4.884, 7.254, 13.596], [4.789, 1.462, 11.317], [2.313, 3.588, 6.117], [0.058, 5.784, 7.892], [5.071, 6.872, 9.976], [1.669, 5.575, 12.065], [0.138, 5.9, 6.278], [1.889, 1.726, 8.349], [5.871, 8.041, 12.644], [4.656, 7.613, 8.459], [3.766, 6.542, 10.83], [5.24, 3.654, 14.341], [7.862, 3.73, 9.7], [2.177, 0.62, 5.673], [10.296, 10.442, 8.955], [8.824, 4.604, 12.007], [0.426, 0.04, 11.988], [9.398, 2.184, 11.376], [8.821, 9.131, 5.596], [3.919, 3.954, 6.025], [5.776, 3.847, 8.073], [0.394, 7.495, 5.928], [2.238, 0.575, 7.281], [6.264, 9.827, 5.413], [4.733, 10.34, 11.183], [7.304, 8.705, 6.041], [3.383, 2.294, 11.015], [0.454, 5.461, 9.376], [4.932, 10.184, 18.293], [9.099, -0.042, 10.051], [6.017, 5.608, 9.831], [5.969, 7.661, 11.085], [2.806, 5.268, 10.86], [7.601, 5.665, 6.123], [6.919, 4.729, 8.877], [9.424, 0.573, 11.571], [3.167, 9.96, 11.272], [7.612, 5.646, 7.746], [2.053, 5.355, 9.445], [9.173, 5.46, 5.677], [8.375, 0.257, 12.732], [2.057, 3.175, 7.664], [10.387, 9.056, 6.084], [1.084, 9.685, 9.68], [5.102, 0.3, 6.069], [8.802, 7.651, 13.954], [5.566, 8.991, 8.419], [10.501, 4.268, 14.182], [1.572, 9.657, 11.21], [9.091, 3.636, 10.76], [7.103, 7.134, 5.586], [7.388, 8.057, 13.266], [1.957, 2.213, 5.251], [0.618, 6.89, 11.837], [1.336, 4.87, 5.767], [5.511, 9.771, 9.874], [9.962, 7.243, 12.901], [3.644, 3.905, 10.923], [10.441, 6.635, 10.387], [2.896, 1.708, 9.586], [5.473, 9.69, 12.546], [5.414, 3.064, 17.093], [8.75, 7.14, 19.389], [6.575, 3.869, 13.487], [1.718, 7.374, 21.528], [8.675, 6.217, 14.768], [7.07, 1.879, 17.349], [8.718, 6.008, 23.004], [10.468, 4.709, 22.633], [5.221, 2.125, 21.531], [5.221, 6.006, 23.0], [8.438, 4.418, 13.941], [1.684, 2.041, 19.349], [0.38, 5.564, 15.662], [8.579, 8.415, 17.033], [6.966, 9.958, 22.63], [6.971, 4.712, 22.631], [8.427, 3.516, 15.758], [6.854, 0.647, 18.969], [6.967, 8.485, 21.238], [5.47, 7.328, 19.321], [1.718, 2.123, 21.532], [3.85, 4.149, 13.692], [1.717, 8.814, 23.053], [8.716, 0.756, 23.008], [5.563, 8.386, 17.544], [10.65, 0.565, 18.918], [10.466, 9.96, 22.631], [3.469, 3.235, 21.247], [10.469, 3.235, 21.245], [8.715, 8.815, 23.05], [5.222, 3.565, 23.058], [5.275, 1.93, 19.441], [1.651, 6.954, 15.178], [7.458, 9.396, 18.46], [3.578, 2.353, 17.486], [5.215, 0.756, 23.003], [10.468, 8.485, 21.241], [3.468, 8.486, 21.241], [3.994, 7.632, 16.605], [8.718, 7.373, 21.526], [1.69, 2.874, 16.952], [1.424, 7.051, 19.225], [5.217, 7.374, 21.526], [3.47, 4.709, 22.633], [10.715, 4.385, 17.481], [1.719, 6.004, 23.002], [6.71, 9.293, 16.054], [6.939, 5.919, 18.96], [9.171, 8.749, 15.076], [10.118, 6.898, 17.098], [10.278, 5.926, 18.944], [5.22, 4.596, 15.73], [8.719, 3.566, 23.058], [10.082, 9.525, 17.819], [10.466, 5.956, 21.046], [8.735, 1.621, 19.332], [8.718, 2.123, 21.533], [2.169, 4.53, 15.857], [1.718, 3.563, 23.061], [3.461, 0.707, 21.047], [8.593, 4.57, 18.889], [3.468, 5.958, 21.047], [10.464, 0.707, 21.048], [3.493, 0.946, 18.99], [5.218, 8.814, 23.054], [6.966, 0.708, 21.047], [8.85, 3.057, 17.602], [1.756, 1.915, 15.34], [1.715, 0.755, 23.005], [6.97, 5.957, 21.043], [6.971, 3.236, 21.244], [3.467, 9.961, 22.631], [3.708, 6.187, 14.986], [1.878, 3.245, 13.75], [2.007, 10.17, 18.557], [6.92, 0.287, 14.413], [10.424, 1.806, 17.361], [7.108, 6.974, 17.253], [5.378, 2.174, 15.058], [5.864, 4.42, 18.364], [2.29, 2.067, 12.134], [1.741, 8.27, 17.275]]}, "run_times": ["melt and quench of 2 cells with the learned potential PET-MAD, 64 runs (154 atoms): 2,233 to 4,545 s each on 4 vCPUs (AMD EPYC, Intel Xeon).", "r²SCAN relaxation, 128 runs (154 atoms): 103 to 852 s each on 16 vCPUs (AMD EPYC, Intel Xeon).", "HSE06 single point, 4 runs (154 atoms): 422 to 694 s each on 16 vCPUs (AMD EPYC)."]}